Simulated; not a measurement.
{"formula": "Y8Ge3PS4", "space_group": "R-3m", "property": "optical response and colour of a metal", "method": {"name": "r²SCAN", "program": "dft", "known_error": "In our tests on 21 metals, its reflectance near 633 nm missed the measured one by 4 percentage points in the median, but by 19 to 28 in copper, TiN and AuAl₂, and in an earlier test by 38 in VN."}, "notes": ["The spectrum is that of independent particles, without local fields or spin–orbit coupling. The free electrons' damping isn't calculated, but taken as 0.1 eV. The transitions between bands are smeared by 0.1 eV, and their lifetimes, which would smooth peaks and dips, are left out.", "A reflectance is a flat surface's at normal incidence, and the colour is that of its mirror reflection in daylight. They and ε are means over polarisations. The film is free-standing and has that mean ε, and the sunlight is AM1.5G. The sphere is far smaller than the wavelength, and a value for a range is a mean over photon energy.", "The lowest plasmon is taken as the first energy at which ε₁ rises through zero with an ε₂ under 2, or under 5 if that zero is sharp. The strongest peak of energy loss can lie far higher. Over 8 eV ε₁ often grazes zero, so the plasmon can be many eV wide, and another zero could have counted. Its energy hasn't been tested against measurement."], "structure": {"cell": {"a": 8.082, "c": 19.738}, "sites": [["Y", "6c", 0, 0, 0.2489], ["Y", "18h", 0.1663, 0.8337, 0.5811], ["Ge", "9d", 0.5, 0, 0.5], ["P", "3b", 0, 0, 0.5], ["S", "3a", 0, 0, 0], ["S", "9e", 0.5, 0, 0]], "relaxed_in": "r²SCAN", "starting_structure": "a calculated one from the Alexandria database"}, "values": {"unscreened_plasma_energy_of_free_electrons_eV": 2.89, "polarisation_of_plasmon_and_onset": "none, as they are those of the mean ε", "lowest_plasmon_eV": 16.37, "interband_onset_eV": null, "reflectance_percent": {"450 nm": 31, "550 nm": 33, "633 nm": 36, "650 nm": 36}, "permittivity_at_633_nm": {"ε1": 5.3, "ε2": 9.7}, "interband_ε2": {"0.5 eV": 4.3, "0.75 eV": 5.8, "1 eV": 6.6, "1.25 eV": 9.5, "1.5 eV": 11, "2 eV": 9.4, "3 eV": 8.1, "5 eV": 7.0}, "colour_CIELAB": {"L*": 65, "a*": 2, "b*": 3, "C*": 3}, "sunlight_absorbed_by_an_opaque_piece_percent": 63, "daylight_through_a_10_nm_film_percent": 44, "width_of_hyperbolic_range_eV": 0.0, "absorption_of_a_small_sphere_in_water_um2_per_um3": {"400 to 700 nm": 15, "700 to 1350 nm": 6.5}, "mean_interband_ε2_from_800_to_2500_nm": 7.6}, "ground_state": {"method": "r²SCAN", "program": "dft", "energy_above_hull_meV_per_atom": 18, "magnetic_order": "none"}, "notes_on_the_results": {"notes": ["The free electrons' plasma energy is 2.89 eV (2.9 across c and 2.8 along c). The mean ε₁ first rises through zero at 0.76 eV, but with an ε₂ of 7.7 that is too damped to count as a plasmon. The lowest zero that is sharp, or has little loss, is the plasmon at 16.37 eV.", "Up to 8 eV, the mean ε₂ of the transitions between bands has a local peak of 11 at 1.5 eV. It is already over 1 at 0.3 eV, the lowest energy that is looked at, so no onset is given. A clear window, in which it stays under 1 just above the plasmon, is looked for only where the plasmon lies under 5 eV.", "Between 0.5 and 5 eV, a small sphere of it in water absorbs with its most prominent peak at 0.71 eV, where its cross-section for each volume is 10 μm² per μm³ and ε is −2.7 + 4.7i for the polarisation that absorbs most. By 5 eV that cross-section has risen further, to 42. The sphere's plasmon needs ε₁ near −3.5 and a small ε₂.", "From 6.57 eV to 7.45 eV, ε₁ is negative for one polarisation and positive for another. But to count as hyperbolic it has to be larger in size than ε₂ in both, and no such range is 0.05 eV wide. Within that stretch it comes nearest at 7.15 eV, where ε is −1.1 + 6.8i across c and 1.2 + 7.1i along c."]}, "run_times": {"this_property": ["r²SCAN single point with independent-particle optics (16 atoms, 6×6×6 k-mesh, 226 bands, k·p interpolation between the k-points): 4.4 min on 4 vCPUs (AMD EPYC)."]}}